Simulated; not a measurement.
{"formula": "LiTbP4O12", "space_group": "C2/c", "property": "Bader charges", "method": {"name": "r²SCAN, with Bader's analysis of the density", "program": "our DFT code", "known_error": "In our tests on ten compounds of lanthanides with 4f in the core, our DFT code's charge on the lanthanide was 0.03 to 0.08 e higher than VASP's, and no other element's differed by more."}, "notes": ["Sites are numbered by element in the order of the structure's list, and are given only where an element's atoms differ by 0.05 e or more.", "A Bader charge is not an oxidation state: in a salt it's usually smaller, and in an alloy it also counts how the atoms share the space.", "Our own script averages the atoms' charges, and gives any maximum of the density on a bond between two like atoms of a non-metal or metalloid to those atoms.", "The remaining notes are on the crystal's structure and ground state.", "Tb is calculated as trivalent, with its 4f electrons held in the core, so their moment and levels are left out. Its PAW file is pslibrary's, regenerated with an added f projector that was set by agreement with VASP.", "Tb's filled 4f level can really lie above the anions' bands, and narrow the gap greatly.", "The gap in r²SCAN is usually too narrow, unless a real 4f level lies inside it."], "structure": {"cell": {"a": 16.279, "b": 7.021, "c": 9.6, "beta": 126.14}, "sites": [["Li", "4e", 0, 0.2064, 0.25], ["Tb", "4e", 0, 0.7033, 0.25], ["P", "8f", 0.1374, 0.9471, 0.6602], ["P", "8f", 0.1463, 0.3493, 0.5969], ["O", "8f", 0.0648, 0.0032, 0.2025], ["O", "8f", 0.0704, 0.4147, 0.4161], ["O", "8f", 0.113, 0.2172, 0.0439], ["O", "8f", 0.1283, 0.3847, 0.7295], ["O", "8f", 0.1568, 0.1245, 0.5802], ["O", "8f", 0.2449, 0.079, 0.3428]], "relaxed_in": "r²SCAN", "starting_structure": "a measured one from the Crystallography Open Database"}, "values": {"mean_charges_e": {"Li": 0.91, "Tb": 2.38, "P": 3.89, "O": -1.57}, "charges_of_unlike_sites_e": {"O1": -1.57, "O2": -1.56, "O3": -1.54, "O4": -1.54, "O5": -1.61, "O6": -1.6}, "mean_basin_volumes_Å3": {"Li": 3.1, "Tb": 13.6, "P": 2.8, "O": 15.9}}, "ground_state": {"method": "r²SCAN", "program": "our DFT code", "energy_above_hull_meV_per_atom": 0, "magnetic_order_without_4f_moments": "none"}, "run_times": {"this_property": ["Our DFT code, r²SCAN single point with Bader charges (36 atoms, 96 k-points): 29 s on 16 vCPUs (AMD EPYC)."]}}